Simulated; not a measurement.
{"material": "amorphous W₇₅Hf₁₁Ni₈Si₆", "nominal_atomic_percent": {"Hf": 11.0, "Ni": 8.0, "Si": 6.0, "W": 75.0}, "how_its_cells_were_made": "The learned potential PET-MAD-S 1.6 cooled 6 melts of about 100 atoms (starting temperature 3600 to 3800 K) at 39 to 42 K/ps, with its pressure corrected to DFT's, to 45% of their starting temperature, and then to 300 K in a few ps. VASP, in r²SCAN at one k-point, without spin, then relaxed each glass's atoms and volume at 0 K. So fast a quench leaves more disorder than a real glass has, and the composition may really crystallise or unmix.", "cell": "Number 2 of 6. One cell's values scatter about the glass's.", "atoms_in_the_cell": {"Hf": 11, "Ni": 8, "Si": 6, "W": 75}, "structure": {"method": "A learned potential's quench, relaxed in r²SCAN by VASP.", "cubic_cell_side_angstrom": 11.788, "positions_angstrom": {"Hf": [[6.06, 6.23, 2.85], [10.66, 4.32, 11.65], [1.97, 4.36, 11.65], [0.48, 8.65, 5.57], [0.3, 2.57, 7.19], [3.02, 5.72, 2.49], [2.48, 10.96, 1.42], [3.96, 9.06, 6.9], [9.02, 5.67, 9.63], [6.23, 10.6, 0.83], [0.84, 9.59, 8.57]], "Ni": [[2.42, 10.86, 6.29], [0.85, 10.69, 3.76], [4.89, 2.34, 5.33], [4.57, 11.2, 2.69], [4.35, 7.5, 4.46], [6.52, 9.9, 6.93], [8.12, 7.74, 3.8], [4.65, 9.34, 11.11]], "Si": [[5.33, 4.97, 5.26], [8.26, 9.24, 5.46], [2.89, 2.92, 2.06], [2.42, 4.38, 7.09], [8.68, 10.71, 9.91], [2.48, 10.13, 10.62]], "W": [[0.46, 6.85, 10.37], [9.8, 2.75, 9.24], [7.62, 8.19, 1.55], [10.86, 11.62, 2.11], [5.09, 4.34, 0.67], [1.77, 6.9, 7.77], [0.56, 1.86, 1.11], [10.57, 8.62, 2.81], [0.37, 6.47, 1.26], [0.23, 9.12, 0.36], [2.44, 6.39, 5.26], [10.9, 7.25, 7.93], [7.92, 0.45, 8.03], [5.86, 7.76, 8.84], [10.85, 0.2, 8.8], [5.3, 1.64, 1.0], [9.78, 7.0, 5.49], [8.01, 0.91, 1.37], [7.95, 5.21, 4.76], [6.06, 5.26, 9.82], [4.88, 3.59, 7.54], [0.06, 1.51, 4.12], [6.07, 9.53, 4.01], [4.79, 11.59, 5.36], [0.41, 2.16, 10.18], [3.2, 9.79, 4.19], [7.56, 11.72, 5.56], [7.6, 8.32, 10.7], [1.81, 3.68, 4.63], [4.39, 8.54, 2.06], [7.69, 3.27, 11.36], [9.74, 1.45, 6.38], [0.41, 4.06, 2.42], [0.39, 11.48, 11.13], [7.51, 3.53, 2.52], [9.03, 1.31, 3.82], [4.39, 6.23, 7.25], [8.31, 7.96, 7.91], [4.4, 0.06, 10.38], [9.93, 2.69, 1.91], [9.47, 10.14, 0.48], [6.46, 7.44, 5.8], [6.3, 0.9, 3.4], [7.09, 5.4, 7.29], [6.23, 10.39, 9.36], [2.05, 0.31, 8.76], [5.24, 0.87, 7.85], [10.27, 8.82, 9.9], [10.27, 10.76, 4.72], [9.61, 4.42, 7.09], [0.15, 5.4, 6.28], [2.8, 1.56, 11.56], [7.13, 0.92, 10.52], [1.6, 8.36, 2.76], [8.32, 10.43, 2.96], [5.04, 3.44, 3.27], [2.6, 7.8, 0.19], [9.51, 5.89, 2.54], [0.18, 6.22, 3.85], [2.78, 1.65, 6.39], [3.4, 5.38, 9.55], [7.67, 5.71, 0.48], [0.25, 11.66, 6.39], [9.75, 10.15, 7.32], [2.71, 2.76, 9.05], [2.68, 0.87, 3.93], [5.13, 2.79, 10.21], [7.3, 2.75, 5.68], [5.2, 6.92, 0.08], [9.9, 1.14, 11.39], [10.28, 3.83, 4.62], [9.89, 7.3, 0.29], [7.38, 3.03, 8.44], [3.31, 8.03, 9.45], [0.38, 4.67, 8.96]]}}, "density": {"method": "The volume that VASP's r²SCAN gave after the learned potential's quench.", "known_error": "Against 31 measured amorphous metals it was 3% high on average, and its root-mean-square error in a change was 9%.", "g_per_cm3": 16.6}, "resistivity": {"method": "Calculated by the Kubo–Greenwood formula, in r²SCAN without spin, by our plane-wave PAW DFT code, at 500 eV on a shifted 3×3×3 mesh. The formula's delta function is broadened to a half-width of 0.1 eV at 1/e of its height. The conductivity is averaged over the axes. The structure is VASP's relaxed one, with no thermal motion, so the temperature enters only by the Fermi function. Spin–orbit coupling, localisation beyond the cell, and a real sample's impurities, voids and surfaces are left out.", "known_error": "It narrowly missed our bar on 93 measured amorphous metals with under 40% of Mn, Fe and Co. It was about 10% low on average, and the root-mean-square error of the logarithm was 26% (32% among films), against 53% for one constant. By a split made afterwards, the 71 that are based on transition metals give 21% against 28%, with 83% of clearly different pairs in the right order, where our bar is 85%. All ten that measure over 300 µΩ cm came out at 0.4 to 0.7 of that. Only one of the 93 held nitrogen, and none was a boride or phosphide of an early transition metal.", "cautions": ["Some of these results are doubtful; see the notes after them."], "at_300_k_microohm_cm": 171.0, "at_other_broadenings_microohm_cm": {"0.05 eV": 183.0, "0.2 eV": 159.0, "0.4 eV": 149.0}, "notes_on_the_results": {"cautions": ["In this cell, the program found no broadening at which the conductivity is level at 300 K.", "Among the checked alloys that were calculated at 100 to 200 µΩ cm, one constant did as well as this method (22%), so a small difference from another such alloy may not be real."]}}, "density_of_states": {"method": "Our sums over the same levels, in r²SCAN without spin, by our plane-wave PAW DFT code, each broadened by exp(−x²/s²) with s = 0.15 eV, and counting both spins.", "known_error": "It wasn't checked against measurements. A measured Sommerfeld coefficient is larger than the bare one, by the electrons' coupling to vibrations and spins.", "at_the_fermi_level_per_ev_and_atom": 0.67}, "run_times": ["r²SCAN ground state and Kubo–Greenwood sums in our DFT code (100 atoms): 380 s on 16 vCPUs (AMD EPYC)."]}